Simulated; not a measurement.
{"formula": "FeGeOSe", "space_group": "Pca2_1", "property": "electric field gradients and quadrupole couplings", "method": {"name": "r²SCAN+rVV10", "program": "dft", "known_error": "In our tests on 74 crystals, none a known magnet or with a U, 83 quadrupole couplings lay typically 10% from the measured ones, but small ones can be far off, and in four salts with nearly degenerate d orbitals Fe's Mössbauer splittings were mostly 1.6 to 3 times too large."}, "notes": ["The gradients are for atoms at rest. Vzz is the tensor's principal value of largest size. A coupling is the size of eQVzz/h, for the isotope's tabulated quadrupole moment Q (Stone, IAEA, INDC(NDS)-0833, 2021).", "The gradients are those of the magnetic state, whose order, uneven filling of the orbitals or slight distortion can give a site a gradient or an asymmetry that the structure's symmetry forbids. Where it makes a site's atoms differ, the largest is given. An NQR line leaves out the hyperfine field of that order, which would split it.", "The remaining notes are on the crystal's structure and ground state.", "Without a U, the gap in r²SCAN+rVV10 of a compound with moments on an open d shell can be several times too narrow.", "r²SCAN+rVV10 can choose the wrong magnetic order, or give one to a crystal that really has none."], "caution": "Some of these results are doubtful; see the notes after them.", "values": {"sites": {"Fe": {"Vzz_1e21_V_per_m2": 7.73, "asymmetry": 0.26}, "Ge": {"Vzz_1e21_V_per_m2": -9.02, "asymmetry": 0.63, "isotope": "73Ge", "quadrupole_coupling_size_MHz": 42.7, "highest_NQR_line_MHz": 6.89}, "O": {"Vzz_1e21_V_per_m2": 3.02, "asymmetry": 0.95, "Vzz_axis": "towards a neighbouring Ge", "isotope": "17O", "quadrupole_coupling_size_MHz": 1.87, "highest_NQR_line_MHz": 0.498}, "Se": {"Vzz_1e21_V_per_m2": -14.8, "asymmetry": 0.46}}}, "structure": {"cell": {"a": 5.726, "b": 8.923, "c": 5.711}, "sites": [["Fe", "4a", 0.0874, 0.049, 0], ["Ge", "4a", -0.0034, 0.6829, 0.1286], ["O", "4a", 0.0878, 0.0997, 0.6708], ["Se", "4a", 0.0656, 0.7166, 0.6871]], "relaxed_in": "r²SCAN+rVV10", "starting_structure": "a calculated one from the Open Quantum Materials Database"}, "ground_state": {"method": "r²SCAN+rVV10", "program": "dft", "energy_above_hull_meV_per_atom": 224, "magnetic_order": "antiferromagnetic"}, "notes_on_the_results": {"notes": ["By Löwdin's projections, O's p orbital along the axis of Vzz holds 1.63 electrons, and the two across it 1.75 each on average. These counts move charge from anions to cations, so they compare only between sites with like neighbours, and to about 0.03 electron. In our tests an imbalance of under 0.2 electron followed the gradient poorly.", "Where the asymmetry is near 1, Vzz's sign and axis say little.", "The remaining notes are on the crystal's structure and ground state.", "The crystal's relaxation moved far from the starting structure."]}, "run_times": {"this_property": ["r²SCAN+rVV10 single point with electric field gradients (32 atoms, 80 k-points, spin-polarised): 1.9 min on 16 vCPUs (AMD EPYC).", "r²SCAN+rVV10 single point (32 atoms, 80 k-points, spin-polarised): 2.2 min on 16 vCPUs (AMD EPYC).", "Together these used 66 vCPU-minutes."]}}